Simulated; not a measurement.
{"formula": "YMo6S8", "space_group": "R-3", "property": "surface energy and work function", "of": {"face": "(0 1 -1 2)", "termination": "S, with half a plane of S at 0.09 Å and Mo at 0.79 Å beneath it as cut"}, "method": {"name": "r²SCAN on a slab", "program": "dft", "known_error": "In our r²SCAN tests, work functions were 0.2 eV too low on average and up to 0.7 (37 faces of 16 crystals), and five elements' mean surface energies within 21% of measurement; compounds' are untested."}, "notes": ["The surface stress is rough: in our test on one face of a metal, it went from 0.8 to 1.9 N/m with the mesh and the thickness.", "The cut isn't flat, but goes round some atoms.", "The slab is bare and stoichiometric. A learned potential (PET-OMat) chose its cut and starting positions, from which r²SCAN relaxed it. A reconstruction may have been missed, and no other thickness was tried."], "values": {"surface_energy_J_per_m2": 0.74, "work_function_eV": 5.15, "tensile_surface_stress_averaged_over_directions_N_per_m": 1.0, "outer_atoms_move_out_from_slab_middle_A": {"S": 0.12}}, "structure": {"cell": {"a": 9.141, "c": 11.316}, "sites": [["Y", "3a", 0, 0, 0], ["Mo", "18f", 0.0177, 0.1753, 0.4023], ["S", "6c", 0, 0, 0.2382], ["S", "18f", 0.0013, 0.622, 0.7488]], "relaxed_in": "r²SCAN", "starting_structure": "a calculated one from the Materials Project", "slab": {"atoms": 45, "thickness_A": 13.8, "surface_cell": {"a": 6.49, "b": 9.14, "gamma": 90.0}}}, "ground_state": {"method": "r²SCAN", "program": "dft", "energy_above_hull_meV_per_atom": 0, "magnetic_order": "none"}, "notes_on_the_results": {"notes": ["The cut breaks 6.7 Mo–S (2.59 Å), 6.7 Y–S (2.70 to 3.00 Å) and 3.4 Mo–Mo (3.21 Å) bonds per nm², for the two new faces together.", "The remaining notes are on the crystal's structure and ground state.", "The ground state's Fermi level lies about 0.2 eV below a gap of about 1.1 eV, with 1 hole between them for every 15 atoms."]}, "run_times": {"this_property": ["The learned potential PET-OMat, first guess at the structure, which DFT may not use (15 atoms): 10 s on 4 vCPUs (AMD EPYC).", "The learned potential PET-OMat, screening and relaxations of candidate slabs, 3 runs (at most 112 atoms): from 88 s (1 face) to 5.0 min (15 faces) on 16 vCPUs, summing to 8.0 min.", "r²SCAN relaxation in a fixed cell, 3 runs (cell with vacuum): from 77 s (45 atoms, 24 k-points, 6 steps) to 1.7 min (60 atoms, 18 k-points, 8 steps) on 16 vCPUs (AMD EPYC), summing to 4.3 min.", "r²SCAN single point, 6 runs: from 40 s (15 atoms, 810 k-points) to 2.5 min (60 atoms, 45 k-points, cell with vacuum) on 16 vCPUs (AMD EPYC), summing to 8.1 min.", "Together these used 5.4 vCPU-hours.", "These runs were for 3 cuts of its faces together."]}}